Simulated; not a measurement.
{"formula": "C20H24Br2N8O6S2", "space_group": "P-1", "property": "relaxed structure and formation energy", "method": {"name": "r²SCAN+rVV10", "program": "dft", "known_error": "On molecular and organic crystals with hydrogen in our tests, none with a Hubbard U, it put 14 formation energies 0.1 eV per atom below their measured enthalpies, and made volumes 5% too small, on average. Its competing phases and elements may have used any of our builds. Put on one zero, their energies agreed within 0.13 meV per atom in nine of ten, but about one magnetic run in fifty ended in another state."}, "notes": ["The hull is built from a list of measured and predicted phases of these elements, in the same method. Most of those were relaxed by a learned potential and then loosely by DFT, which in a few left the potential's cell as it was.", "The formation energy leaves out zero-point energy, which matters with so much hydrogen, and in our tests those of compounds rich in N–H bonds lay 0.06 to 0.19 eV per atom below their measured enthalpies.", "The cohesive energy is relative to free atoms, and not to free molecules.", "An organic compound can lie far above the hull and still keep, since its bonds change only over high barriers.", "The groups are judged by their atoms' distances, and leave out bonds to metals.", "A label such as C1 counts that element's sites, in the structure's order.", "The formation energy is relative to graphite, H₂ molecules, O₂ molecules, N₂ molecules, orthorhombic S₈ and solid Br₂.", "Our list of phases has no other structure of this formula, so none was compared.", "In a crystal of molecules, the gap in r²SCAN+rVV10 was typically 35 to 45% narrower than by G₀W₀ in our tests."], "values": {"formation_energy_eV_per_atom": -0.266, "energy_above_hull_meV_per_atom": 221, "cohesive_energy_eV_per_atom": 4.7, "band_gap_eV": 2.07, "gap_is_direct": true, "least_direct_gap_eV": 2.07, "density_g_per_cm3": 1.79, "volume_Å3_per_atom": 10.42, "magnetic_order": "none", "covalent_groups_of_non_metals_per_formula_unit": {"C12H8N2O6S2": 1, "C6H4Br2": 1, "CH6N3": 2}, "dimensions_of_bonding": 0, "is_polar": false, "nearest_neighbours_Å": {"H–N": 1.01, "C–H": 1.08, "N–N": 1.26, "C–N": 1.33, "C–C": 1.38, "O–S": 1.46, "C–Br": 1.9}, "neighbours": {"C1, C2, C5, C6, C7 and C8": "1 H at 1.08 Å and 2 C at 1.38 to 1.40 Å (C–C–C 119 to 120°)", "C3": "2 C at 1.40 Å and 1 N at 1.41 Å", "C4": "2 C at 1.39 and 1.40 Å (121° apart) and 1 S at 1.77 Å", "C9": "2 C at 1.39 Å (122° apart) and 1 Br at 1.90 Å", "C10": "3 N (2 at 1.33 and 1 at 1.34 Å)", "H1, H2, H5, H8, H10 and H12": "1 C at 1.08 Å", "H3 and H7": "1 N at 1.01 Å, facing 1 O at 2.04 to 2.16 Å (N–H···O 137 to 172°)", "H4, H6, H9 and H11": "1 N at 1.02 Å, facing 1 O at 1.83 to 1.94 Å (N–H···O 165 to 173°)", "O1, O2 and O3": "1 S at 1.46 to 1.47 Å", "N1": "1 N at 1.26 Å and 1 C at 1.41 Å (N–N–C 114°)", "N2, N3 and N4": "2 H at 1.01 to 1.02 Å (117 to 118° apart) and 1 C at 1.33 to 1.34 Å", "S": "3 O (2 at 1.46 and 1 at 1.47 Å) and 1 C at 1.77 Å", "Br": "1 C at 1.90 Å"}, "lowest_mixture_of_other_formulas": [{"formula": "C", "share_of_atoms": 0.304}, {"formula": "(NH4)2SO4", "space_group": "Pna2_1", "share_of_atoms": 0.225, "formation_energy_eV_per_atom": -0.92, "structure_is_from": "the Materials Project"}, {"formula": "NH4CH2O2N", "space_group": "Ibam", "share_of_atoms": 0.203, "formation_energy_eV_per_atom": -0.731, "structure_is_from": "the Materials Project"}, {"formula": "NH4Br", "space_group": "P-43m", "share_of_atoms": 0.194, "formation_energy_eV_per_atom": -0.6, "structure_is_from": "the Materials Project"}, {"formula": "(NH4)2S5", "space_group": "P2_1/c", "share_of_atoms": 0.052, "formation_energy_eV_per_atom": -0.3, "structure_is_from": "the Materials Project"}, {"formula": "N2", "space_group": "P4_2/mnm", "share_of_atoms": 0.023, "formation_energy_eV_per_atom": -0.047, "structure_is_from": "the Materials Project"}], "energy_above_that_mixture_meV_per_atom": 221}, "structure": {"cell": {"a": 6.195, "b": 7.158, "c": 14.878, "alpha": 90.9, "beta": 101.46, "gamma": 92.41}, "sites": [["C", "2i", 0.0334, 0.2247, 0.2398], ["C", "2i", 0.0656, 0.1566, 0.1565], ["C", "2i", 0.1045, 0.9486, 0.9011], ["C", "2i", 0.1685, 0.8122, 0.734], ["C", "2i", 0.2788, 0.5435, 0.9811], ["C", "2i", 0.3048, 0.9858, 0.8741], ["C", "2i", 0.337, 0.9182, 0.79], ["C", "2i", 0.3751, 0.4768, 0.9108], ["C", "2i", 0.4043, 0.5656, 0.0692], ["C", "2i", 0.4309, 0.7698, 0.4077], ["H", "2i", 0.1078, 0.5793, 0.9661], ["H", "2i", 0.1635, 0.3078, 0.2841], ["H", "2i", 0.1699, 0.9146, 0.4304], ["H", "2i", 0.1735, 0.5768, 0.403], ["H", "2i", 0.2186, 0.1865, 0.1336], ["H", "2i", 0.2674, 0.3251, 0.5985], ["H", "2i", 0.2739, 0.0845, 0.5801], ["H", "2i", 0.2782, 0.4584, 0.8419], ["H", "2i", 0.3848, 0.048, 0.4009], ["H", "2i", 0.4347, 0.0654, 0.9202], ["H", "2i", 0.4308, 0.486, 0.4081], ["H", "2i", 0.4917, 0.9463, 0.7684], ["O", "2i", 0.0764, 0.8459, 0.5585], ["O", "2i", 0.1156, 0.5311, 0.6188], ["O", "2i", 0.4402, 0.7396, 0.6268], ["N", "2i", 0.0908, 0.0185, 0.9885], ["N", "2i", 0.3097, 0.9204, 0.405], ["N", "2i", 0.3392, 0.5995, 0.4112], ["N", "2i", 0.3564, 0.2098, 0.5953], ["S", "2i", 0.203, 0.7251, 0.6261], ["Br", "2i", 0.2722, 0.6593, 0.1647]], "relaxed_in": "r²SCAN+rVV10", "before_relaxation": {"source": "a measured one from the Crystallography Open Database", "space_group": "P-1", "cell": {"a": 6.184, "b": 7.232, "c": 15.504, "alpha": 94.23, "beta": 99.87, "gamma": 90.51}, "sites": [["C", "2i", 0.032, 0.2145, 0.2387], ["C", "2i", 0.0661, 0.1482, 0.1566], ["C", "2i", 0.1002, 0.9558, 0.8986], ["C", "2i", 0.1655, 0.8264, 0.7338], ["C", "2i", 0.2866, 0.5618, 0.9894], ["C", "2i", 0.2948, 0.9971, 0.8717], ["C", "2i", 0.3286, 0.931, 0.7887], ["C", "2i", 0.3784, 0.5042, 0.9175], ["C", "2i", 0.4096, 0.5584, 0.0719], ["C", "2i", 0.4328, 0.7616, 0.409], ["H", "2i", 0.1398, 0.6033, 0.982], ["H", "2i", 0.1425, 0.2879, 0.2765], ["H", "2i", 0.1772, 0.9135, 0.4078], ["H", "2i", 0.1946, 0.5927, 0.4115], ["H", "2i", 0.2011, 0.1729, 0.1379], ["H", "2i", 0.2787, 0.3291, 0.5941], ["H", "2i", 0.2916, 0.1187, 0.594], ["H", "2i", 0.2952, 0.5077, 0.8602], ["H", "2i", 0.387, 0.0252, 0.4071], ["H", "2i", 0.4054, 0.0702, 0.9097], ["H", "2i", 0.4127, 0.4976, 0.4092], ["H", "2i", 0.4629, 0.9575, 0.7697], ["O", "2i", 0.0866, 0.874, 0.5685], ["O", "2i", 0.1066, 0.5581, 0.6113], ["O", "2i", 0.4384, 0.75, 0.627], ["N", "2i", 0.0843, 0.0271, 0.9869], ["N", "2i", 0.3194, 0.9179, 0.4078], ["N", "2i", 0.336, 0.5994, 0.41], ["N", "2i", 0.3558, 0.2275, 0.5933], ["S", "2i", 0.2029, 0.7451, 0.6269], ["Br", "2i", 0.2841, 0.6404, 0.1709]]}}, "measured": ["Measured at 173 K: a = 6.184 Å, b = 7.232 Å, c = 15.504 Å, α = 94.23°, β = 99.87° and γ = 90.51° (Journal of the American Chemical Society, 1999; COD 4116287). The relaxed volume is 5.2% smaller. In the measured cell, the relaxed fractional coordinates put every atom but H within 0.25 Å of its measured place, and every H within 0.44 Å. A measured place of H is often rough, above all where it was found with X-rays, which hardly see H and put it too near the atom that it is bonded to."], "notes_on_the_results": {"notes": ["DFT reaches this structure both by itself and after a learned potential has taken the relaxation's first steps. No distortion of lower symmetry was looked for, except any that an order of spins or orbitals brings, so the crystal may be unstable against one.", "Its volume ends 5% smaller than in the measured structure from which it began. The calculation leaves out thermal and zero-point expansion.", "The strongest bonds, judged by their lengths, form separate C₁₂H₈O₆N₂S₂, C₆H₄Br₂ and CH₆N₃ groups, and the shortest contact between those is H–O at 1.83 Å. Between atoms other than H it is O–N at 2.85 Å.", "No moments survive from a start with parallel spins.", "The band gap is direct, at the zone-boundary point k = (0.5, 0, −0.5). The valence bands are as high at the zone-boundary point k = (0.5, −0.5, 0), to within 0.01 eV. Here k is in the reciprocal axes of the conventional cell."]}, "run_times": {"relaxation_and_ground_state": ["The learned potential PET-MAD, first guess at the structure, which DFT may not use (62 atoms): 81 s on 4 vCPUs (AMD EPYC).", "r²SCAN+rVV10 single point, 2 runs (62 atoms, 16 k-points, spin-polarised): 11 to 13 s each on 16 vCPUs (AMD EPYC).", "r²SCAN+rVV10 relaxation, 5 runs (62 atoms): from 11 s (16 k-points, 2 steps) to 29 s (16 k-points, 14 steps) on 16 vCPUs (AMD EPYC), summing to 1.8 min.", "r²SCAN+rVV10 single point with band energies, 2 runs (62 atoms, 16 k-points): 21 s (bands at 47 k-points) and 27 s (bands at 75 k-points) on 16 vCPUs (AMD EPYC).", "Together these used 53 vCPU-minutes."]}}